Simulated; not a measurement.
{"formula": "La2Pt3AuGa4", "space_group": "P-4m2", "property": "Mössbauer parameters", "of": {"nucleus": "197Au"}, "method": {"name": "r²SCAN", "program": "dft", "known_error": "Those of linear gold(I) were 11 to 38% too small, and those of square-planar gold(III) up to 1.9 mm/s off, most of all where the measured one is near zero."}, "notes": ["Spin–orbit coupling is left out, which can move the gradients at and beside Pt and Au. In our tests it moved some heavy elements' by next to nothing, and Bi's in Bi₂Se₃ by over half.", "The line was fitted to shifts from −1.47 to +2.45 mm/s, so one outside that range may be further off."], "values": {"sites": {"Au": {"isomer_shift_mm_per_s": null, "quadrupole_splitting_mm_per_s": 0.72, "Vzz_1e21_V_per_m2": 6.82, "asymmetry": 0, "Vzz_axis": "along c"}}}, "structure": {"cell": {"a": 4.407, "c": 10.239}, "sites": [["La", "2g", 0, 0.5, 0.2555], ["Pt", "1a", 0, 0, 0], ["Pt", "2g", 0, 0.5, 0.6273], ["Au", "1b", 0.5, 0.5, 0], ["Ga", "1c", 0.5, 0.5, 0.5], ["Ga", "1d", 0, 0, 0.5], ["Ga", "2g", 0, 0.5, 0.8692]], "relaxed_in": "r²SCAN", "starting_structure": "a calculated one from the Alexandria database"}, "ground_state": {"method": "r²SCAN", "program": "dft", "energy_above_hull_meV_per_atom": 9, "magnetic_order": "none"}, "notes_on_the_results": {"notes": ["The parameters are for atoms at rest. Velocities are for the γ ray of 77.3 keV. The splitting has the sign of eQVzz, for the ground level's tabulated quadrupole moment Q of +547 mb (Stone, IAEA, INDC(NDS)-0833, 2021).", "At Au the isomer shift comes out as +3.49 mm/s.", "By Löwdin's projections in the DFT code, Au's d orbitals hold 9.57 electrons, and dxy + dx²−y² − (dxz + dyz)/2 − dz² is +0.01, with z along the axis of Vzz. These counts move charge from anions to cations, so they compare only between sites with like neighbours, and to about 0.03 electron. A positive imbalance makes Vzz more positive, but uneven p orbitals, which aren't counted, often outweigh it.", "The isomer shift is against a source in Pt, from the density at the nucleus by a straight line that is fitted to the measured shifts of 12 sites. It misses those by nearly a fifth of their range, so the shift isn't given as a value."]}, "run_times": {"this_property": ["r²SCAN single point with electric field gradients (10 atoms, 1,960 k-points): 3.8 min on 4 vCPUs (Intel Xeon).", "r²SCAN single point with electric field gradients on a coarser k-mesh as a check (10 atoms, 968 k-points): 42 s on 4 vCPUs (Intel Xeon).", "r²SCAN single point (10 atoms, 432 k-points): 42 s on 4 vCPUs (AMD EPYC).", "Together these used 21 vCPU-minutes."]}}